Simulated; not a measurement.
{"material": "amorphous Sn₇₉W₁₃Ga₈ oxide", "nominal_atomic_percent": {"Ga": 2.59, "O": 67.64, "Sn": 25.57, "W": 4.21}, "how_its_cells_were_made": "The learned potential PET-MAD-S 1.6 cooled 6 melts of about 100 atoms (starting temperature 3200 to 3700 K) at 70 to 81 K/ps, with its pressure corrected to DFT's, to 45% of their starting temperature, and then to 300 K in a few ps. VASP, in r²SCAN+rVV10 without spin, then relaxed each glass's atoms and volume at 0 K. Springs kept the hot anions from pairing. So fast a quench leaves more disorder than a real glass has, and the composition may really crystallise or unmix.", "cell": "Number 6 of 6. One cell's values scatter about the glass's.", "atoms_in_the_cell": {"Ga": 4, "O": 68, "Sn": 25, "W": 4}, "structure": {"method": "A learned potential's quench, last relaxed in r²SCAN+rVV10 by our DFT code.", "cubic_cell_side_angstrom": 11.026, "positions_angstrom": {"Ga": [[4.08, 6.17, 3.87], [3.31, 8.64, 5.91], [5.08, 2.23, 3.48], [1.71, 8.18, 0.98]], "O": [[8.75, 1.53, 5.77], [3.4, 2.54, 4.08], [4.93, 9.02, 6.85], [7.54, 10.08, 5.67], [3.45, 0.52, 2.35], [1.25, 6.96, 10.69], [4.53, 8.24, 9.7], [3.7, 10.34, 5.01], [9.66, 2.45, 8.21], [8.28, 6.93, 2.27], [4.85, 5.57, 5.43], [2.63, 7.09, 6.69], [0.81, 3.45, 3.55], [6.08, 1.35, 4.82], [5.94, 1.5, 2.02], [3.66, 7.89, 4.23], [10.24, 8.89, 3.33], [7.46, 9.17, 8.87], [0.69, 9.54, 0.36], [1.43, 9.07, 5.82], [2.1, 3.62, 10.3], [5.64, 9.94, 3.23], [4.23, 1.67, 9.62], [4.97, 10.78, 0.22], [4.05, 3.7, 8.18], [3.72, 5.65, 0.0], [7.39, 7.44, 7.04], [1.06, 0.83, 8.17], [7.1, 1.12, 8.44], [6.23, 3.79, 3.74], [10.82, 4.75, 9.22], [8.4, 2.13, 3.28], [0.65, 4.78, 1.07], [2.43, 4.07, 5.99], [6.32, 3.51, 6.62], [4.54, 0.82, 7.2], [6.59, 6.44, 10.47], [10.39, 5.68, 3.73], [5.38, 6.06, 7.89], [2.59, 5.26, 3.34], [4.05, 2.82, 0.95], [7.71, 0.66, 0.36], [5.18, 6.31, 2.36], [1.39, 1.01, 5.18], [9.59, 10.83, 8.17], [2.26, 5.62, 8.63], [1.03, 7.1, 2.32], [7.27, 4.35, 1.29], [9.19, 6.03, 10.75], [10.62, 8.52, 8.33], [8.67, 2.94, 10.74], [1.77, 9.61, 2.82], [8.18, 4.96, 8.21], [8.61, 4.45, 5.75], [10.22, 10.6, 5.61], [10.31, 0.46, 10.65], [10.58, 0.4, 3.02], [2.3, 0.62, 10.79], [3.51, 8.38, 1.34], [7.44, 6.39, 4.59], [0.1, 5.71, 6.63], [6.44, 8.53, 0.89], [0.16, 2.97, 6.19], [9.77, 7.96, 5.9], [8.24, 10.34, 2.55], [2.24, 9.66, 8.83], [9.13, 9.19, 0.12], [6.1, 3.58, 9.86]], "Sn": [[4.1, 3.89, 10.25], [4.86, 7.25, 0.34], [5.55, 10.65, 5.74], [3.72, 9.55, 3.07], [10.54, 1.19, 6.87], [7.8, 4.74, 10.19], [10.11, 10.26, 1.43], [5.9, 8.0, 8.36], [8.69, 9.1, 7.27], [6.91, 5.53, 2.85], [9.97, 4.29, 7.35], [7.52, 2.89, 5.08], [0.6, 7.54, 6.89], [7.67, 2.4, 1.42], [8.71, 1.21, 9.58], [3.01, 0.43, 8.57], [8.15, 7.56, 0.3], [0.67, 10.18, 4.3], [3.62, 5.35, 7.08], [6.92, 5.55, 6.56], [9.24, 7.31, 4.05], [0.33, 10.16, 9.43], [8.77, 0.21, 4.24], [5.64, 2.37, 8.17], [6.52, 10.43, 1.49]], "W": [[1.78, 2.81, 4.9], [3.76, 1.02, 0.67], [0.88, 5.38, 2.72], [1.27, 5.23, 10.06]]}}, "density": {"method": "The volume that VASP's r²SCAN+rVV10 gave after the learned potential's quench.", "known_error": "It was 4% from the measured density (root mean square) in 45 oxide glasses and dense films.", "g_per_cm3": 6.28}, "thermal_conductivity": {"method": "Calculated by the harmonic theory of Allen and Feldman, in r²SCAN+rVV10 without spin, by our plane-wave PAW DFT code. That relaxed the cell's atoms again at its volume, to 0.003 eV/Å, and found its force constants by perturbation theory, at 500 eV and Γ. They were interpolated to 4×4×4 wavevectors, with the long-ranged forces of the Born charges. A mode's diffusivity sums its couplings to the others by the heat flux, and we gave that sum's delta function a Gaussian's standard deviation of 1.1 meV, which is four spacings of the lower half of the modes. The modes have Bose–Einstein statistics, and the structure is frozen at every temperature. Anharmonicity, the long free paths of sound waves, any electrons' heat and a film's interfaces are left out.", "known_error": "It usually reads low, and it failed its check on films. For about 55 bulk oxide glasses at room temperature, it gave a median 0.8 of the measured value, and 0.65 to 1.1 for eight in ten. About a quarter of those were measured as diffusivities, which we multiplied by our own heat capacities. For 19 oxide and nitride films the median was 0.8 too, but that range was 0.5 to 1.6, and it predicted the changes between one laboratory's films no better than assuming none. In–Zn and In–Ga–Zn oxides read 0.45 to 0.75, and no oxide of Hf or Zr could be checked. Other temperatures are nearly unchecked, and the cold values can be much lower still, as Si₃N₄'s was at 100 K.", "at_300_k_w_per_m_k": 0.745, "along_x_y_and_z_at_300_k_w_per_m_k": [0.716, 0.739, 0.782], "by_temperature_w_per_m_k": {"100 K": 0.418, "150 K": 0.549, "200 K": 0.638, "250 K": 0.701, "300 K": 0.745, "400 K": 0.801, "500 K": 0.833, "600 K": 0.852}}, "dielectric_response": {"method": "Perturbation theory in r²SCAN+rVV10 by our DFT code, on a shifted 2×2×2 mesh, with the ions' part from the harmonic modes at Γ. One soft mode can dominate that part in a cell.", "known_error": "These weren't themselves checked against measurements. In 356 oxide cells both constants were a median 2% above those of a method in VASP, whose static constant erred by about 25% against measured oxides. That one was 1.6 to 1.8 times too high for five of nine films with much La or Zr, and only 0.4 to 0.6 of the four highest measured constants, those of Nb₂O₅, SrTa₂O₆, LaLuO₃ and a bismuth borate.", "electronic_dielectric_constant": 4.08, "static_dielectric_constant": 13.6, "mean_born_charges_e": {"Ga": 3.21, "O": -2.03, "Sn": 4.14, "W": 5.44}}, "run_times": ["r²SCAN+rVV10 relaxation, perturbation theory with a field and Allen–Feldman sums in our DFT code (101 atoms): 743 s on 16 vCPUs (AMD EPYC)."]}